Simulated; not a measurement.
{"material": "amorphous SiO₂/largely crystalline HfO₂ with an oxide layer of 75% U and 25% Be", "family": "dipole layers between amorphous silica and largely crystalline hafnia", "design": {"dopant": "Be", "codopant": "U", "share": 75}, "added_cations_1e14_per_cm2": {"Be": 1.81, "U": 5.44}, "method": "Learned potentials made this structure. NEP89 quenched the two films, and PET-MAD relaxed them, and then, with every mass set to 25 u, melted the middle of the stack at 5000 K, held it at 3200 K for 4.5 ps, cooled it to 1400 K in 9 ps and then to 100 K, and relaxed it. r²SCAN at 500 eV (PAW, Γ point, dipole correction) then relaxed it for up to 12 steps, towards 0.12 eV/Å. Atoms tagged 0 stayed where the potentials put them, and those tagged 2 moved as one body. The undoped stacks' and crystalline oxides' values were calculated beforehand in the DFT code, with the same PAW files. A threshold shift is the vacuum step of a blank, which is the same stack with a layer of HfO₂, less this stack's.", "check_against_measurements": "This method missed its check: for six elements, differences between mean shifts were 0.32 V off, where 0.25 was allowed and predicting no change gives 0.44. That supports a large change's direction, and not its size. The other quantities are unchecked. No measured shift was compared for Be. No measured shift was compared for U.", "limits": "There is no silicon channel, gate metal or fixed charge, and the layer was put at the interface by hand. The potentials have no explicit long-range electrostatics. PET-MAD's energies favour large dipoles more than r²SCAN's do, so it probably exaggerates differences between layers. The slab's free faces can set its gap. The melt's height is fixed by an assumed volume for each oxide, which the added thickness mostly repeats.", "note": "This is one small glass. Its step scatters from glass to glass by 0.6 to 1.2 V, depending on the layer, so only the mean of many is a prediction. A state's shares are as the DFT code divides it among the atoms, and another division would give other shares.", "zero_of_the_shifts": "The blank only adds HfO₂ to HfO₂, which should shift nothing, yet its vacuum step lies 0.26 ± 0.05 V from that of the stack with no layer, for an unknown cause. So the zero of these shifts is unsure by about that much, and those from the blank were mostly more negative than the measured ones. This layer's mean shift is negative from the blank and positive from the stack with no layer, so the calculation doesn't show which way it moves a threshold.", "threshold_shift_of_all_cells_V": {"mean": -0.044, "standard_error": 0.062, "cells": 123, "mean_from_the_stack_with_no_layer": 0.228}, "r2SCAN": {"vacuum_step_hafnia_less_silica_eV": -2.151, "slab_gap_eV": 1.184, "highest_filled_state_shares": {"O": 0.8, "Si": 0.01, "Hf": 0.02, "Be": 0.0, "U": 0.18}, "lowest_empty_state_shares": {"O": 0.14, "Si": 0.0, "Hf": 0.01, "Be": 0.0, "U": 0.85}, "threshold_shift_V": 1.377, "largest_force_left_eV_per_angstrom": 0.084, "dopants": {"Be": {"effective_coordination_number": 2.84, "oxygen_bond_angstrom": 1.557, "share_of_its_oxygens_on_Si": 0.33, "share_of_its_oxygens_on_Hf": 0.67}, "U": {"effective_coordination_number": 4.28, "oxygen_bond_angstrom": 2.007, "share_of_its_oxygens_on_Si": 0.21, "share_of_its_oxygens_on_Hf": 0.52}}, "Si_O_Si_bridges": 44, "oxygens_on_one_Si": 8, "O_O_bonds": 0}, "structure_from_the_learned_potentials": {"cell_angstrom": [10.5, 10.5, 30.0], "elements": "O O O O O O Si O O O O Si O Si O O O O O O Si Si O O O Si O O Si Si O O Si O O O Si Si O O O Si O Si O Si O O O O O Si Si Si O O Si Si O Si O Si O Si O O O Si O O O Si O O O Hf O O O Hf Hf Hf O O O Hf Hf O O O O O O O O O O O Hf O O Hf O Hf O Hf O O Hf Hf O O Hf O O Hf Hf Hf O O O O O Hf Hf Hf O O O O O O Hf O O O Hf Hf O O Hf Hf O O O O O O O Be O U O O O U O U O O O Be O U O O O O U O O U", "tags": "1000110101101101010001000110101111010011010010111001100011011011001000101211222212112122121222211111122121122121211221122221211112122112111222121111111111111111111111111111", "positions_angstrom": [[9.913, 9.373, 15.122], [0.661, 9.747, 8.2], [6.392, 0.08, 5.935], [7.056, 6.276, 7.825], [8.328, 0.792, 11.94], [6.596, 4.534, 9.752], [3.548, 4.322, 8.447], [1.107, 3.153, 15.174], [1.014, 5.761, 5.577], [2.759, 8.443, 10.004], [3.508, 7.586, 17.293], [2.032, 4.522, 5.876], [5.103, 9.51, 10.493], [6.471, 9.955, 9.822], [0.21, 8.219, 6.082], [8.748, 2.15, 9.535], [8.786, 9.761, 6.925], [3.627, 5.351, 9.633], [6.623, 9.384, 8.349], [3.448, 2.837, 9.094], [7.683, 5.137, 8.756], [4.023, 8.501, 11.096], [4.848, 4.446, 7.478], [6.923, 8.059, 6.0], [3.56, 4.6, 5.224], [10.223, 6.4, 9.55], [5.13, 4.516, 11.796], [0.083, 6.417, 7.988], [1.835, 9.709, 9.41], [8.781, 2.547, 7.949], [7.802, 9.276, 10.451], [2.757, 5.368, 12.078], [3.992, 8.243, 14.147], [1.306, 0.56, 13.674], [0.452, 0.403, 5.822], [0.439, 4.928, 13.059], [10.4, 6.648, 6.378], [6.131, 1.59, 6.502], [0.711, 5.521, 10.476], [7.394, 7.337, 16.516], [1.228, 3.154, 5.427], [1.231, 5.825, 11.984], [7.602, 1.926, 7.062], [0.953, 1.858, 6.388], [10.274, 7.914, 10.083], [5.069, 4.354, 5.871], [8.753, 5.825, 9.74], [3.792, 8.948, 12.66], [7.445, 3.157, 11.685], [2.431, 1.623, 6.998], [10.278, 2.245, 7.442], [0.643, 4.639, 14.653], [7.768, 1.835, 10.816], [3.51, 1.493, 8.19], [5.62, 2.829, 5.55], [5.017, 1.381, 7.656], [8.235, 9.674, 11.943], [6.711, 4.579, 11.407], [8.871, 6.285, 5.892], [4.063, 5.55, 11.174], [1.034, 9.983, 10.81], [7.275, 6.494, 6.233], [7.208, 8.764, 12.833], [0.361, 8.618, 11.42], [2.263, 4.556, 7.488], [8.531, 4.134, 7.817], [6.527, 1.064, 10.081], [10.399, 9.663, 6.754], [6.222, 5.468, 5.478], [3.064, 0.186, 8.999], [4.304, 6.681, 13.886], [7.186, 9.444, 6.814], [0.352, 1.228, 17.228], [3.994, 10.221, 24.764], [3.821, 3.449, 14.02], [9.207, 7.841, 20.541], [9.231, 2.575, 22.762], [7.491, 7.781, 24.718], [7.496, 10.224, 24.766], [5.742, 3.822, 24.346], [5.993, 2.646, 20.663], [7.493, 1.164, 23.241], [7.014, 9.688, 17.138], [8.155, 7.066, 14.262], [3.992, 2.528, 24.713], [7.879, 5.449, 15.667], [3.997, 6.408, 23.24], [9.244, 0.044, 22.952], [2.574, 8.516, 14.948], [3.991, 4.972, 24.772], [5.806, 1.297, 19.159], [2.237, 2.568, 22.761], [0.497, 4.968, 24.776], [9.239, 7.822, 22.76], [5.746, 0.045, 22.949], [0.34, 3.998, 21.236], [1.142, 9.372, 17.064], [2.311, 9.623, 19.229], [1.987, 2.762, 20.662], [7.406, 6.668, 21.1], [1.295, 4.9, 17.599], [5.746, 9.074, 24.338], [5.74, 2.572, 22.758], [0.648, 5.245, 19.538], [7.492, 4.973, 24.776], [9.389, 2.584, 20.632], [0.4, 3.11, 19.101], [0.487, 2.526, 24.716], [9.241, 3.823, 24.35], [5.66, 8.01, 20.611], [5.745, 5.293, 22.956], [4.01, 1.689, 21.079], [7.494, 6.412, 23.246], [7.414, 9.12, 20.5], [5.94, 6.905, 18.903], [2.247, 9.07, 24.339], [0.498, 6.406, 23.244], [5.582, 8.021, 17.167], [1.144, 7.448, 12.238], [2.253, 7.817, 22.754], [7.486, 2.53, 24.719], [4.001, 7.779, 24.712], [9.245, 5.296, 22.964], [2.167, 8.094, 20.649], [3.993, 1.159, 23.238], [7.266, 5.39, 19.252], [0.517, 6.704, 21.17], [9.679, 4.802, 15.292], [9.027, 1.134, 19.116], [0.502, 7.776, 24.71], [4.0, 9.271, 21.032], [2.245, 5.29, 22.954], [9.244, 9.075, 24.344], [0.366, 9.171, 20.674], [7.564, 4.715, 17.487], [0.495, 10.217, 24.769], [7.394, 10.394, 18.94], [3.992, 0.232, 19.591], [0.518, 1.279, 21.055], [2.242, 0.042, 22.95], [0.493, 1.158, 23.243], [2.243, 3.822, 24.346], [2.667, 1.119, 16.183], [5.746, 7.821, 22.754], [7.343, 5.883, 12.052], [5.369, 4.452, 19.976], [5.279, 9.297, 18.868], [9.282, 9.131, 18.777], [5.128, 6.009, 16.285], [4.04, 5.226, 20.218], [2.678, 4.522, 20.023], [1.753, 7.105, 16.77], [2.509, 1.618, 18.985], [4.678, 7.036, 11.145], [7.553, 1.408, 21.179], [1.893, 2.844, 17.086], [7.778, 3.745, 20.304], [0.371, 10.492, 18.904], [10.497, 7.045, 16.47], [9.669, 9.09, 12.38], [1.93, 5.586, 15.125], [7.5, 7.13, 12.846], [9.251, 6.17, 19.331], [1.181, 10.373, 15.319], [5.237, 8.719, 15.172], [3.608, 3.647, 16.854], [6.522, 4.474, 14.667], [3.985, 6.63, 20.982], [7.809, 8.974, 15.094], [7.655, 0.22, 14.736], [1.644, 7.022, 19.027], [4.457, 4.819, 14.965]]}, "structure_after_r2SCAN": {"cell_angstrom": [10.5, 10.5, 30.0], "elements": "O O O O O O Si O O O O Si O Si O O O O O O Si Si O O O Si O O Si Si O O Si O O O Si Si O O O Si O Si O Si O O O O O Si Si Si O O Si Si O Si O Si O Si O O O Si O O O Si O O O Hf O O O Hf Hf Hf O O O Hf Hf O O O O O O O O O O O Hf O O Hf O Hf O Hf O O Hf Hf O O Hf O O Hf Hf Hf O O O O O Hf Hf Hf O O O O O O Hf O O O Hf Hf O O Hf Hf O O O O O O O Be O U O O O U O U O O O Be O U O O O O U O O U", "tags": "1000110101101101010001000110101111010011010010111001100011011011001000101211222212112122121222211111122121122121211221122221211112122112111222121111111111111111111111111111", "positions_angstrom": [[9.092, 9.613, 15.171], [0.661, 9.747, 8.2], [6.392, 0.08, 5.935], [7.056, 6.276, 7.825], [8.36, 0.795, 11.95], [6.576, 4.535, 9.74], [3.548, 4.322, 8.447], [0.412, 3.27, 15.312], [1.014, 5.761, 5.577], [2.752, 8.422, 9.977], [2.832, 7.632, 17.315], [2.032, 4.522, 5.876], [5.134, 9.346, 10.574], [6.461, 9.88, 9.854], [0.21, 8.219, 6.082], [8.699, 2.134, 9.535], [8.786, 9.761, 6.925], [3.611, 5.367, 9.637], [6.623, 9.384, 8.349], [3.448, 2.837, 9.094], [7.683, 5.137, 8.756], [3.926, 8.463, 11.155], [4.848, 4.446, 7.478], [6.923, 8.059, 6.0], [3.56, 4.6, 5.224], [10.199, 6.382, 9.537], [5.049, 4.439, 11.773], [0.083, 6.417, 7.988], [1.834, 9.702, 9.399], [8.781, 2.547, 7.949], [7.833, 9.253, 10.46], [2.615, 5.163, 12.069], [3.375, 8.33, 14.198], [0.62, 0.723, 13.822], [0.452, 0.403, 5.822], [0.207, 4.948, 13.058], [10.4, 6.648, 6.378], [6.131, 1.59, 6.502], [0.646, 5.462, 10.464], [6.785, 7.487, 16.673], [1.228, 3.154, 5.427], [1.125, 5.738, 11.986], [7.602, 1.926, 7.062], [0.953, 1.858, 6.388], [10.273, 7.892, 10.076], [5.069, 4.354, 5.871], [8.721, 5.842, 9.755], [3.531, 8.977, 12.682], [7.382, 3.142, 11.678], [2.431, 1.623, 6.998], [10.278, 2.245, 7.442], [0.051, 4.737, 14.663], [7.734, 1.814, 10.822], [3.51, 1.493, 8.19], [5.62, 2.829, 5.55], [5.017, 1.381, 7.656], [8.271, 9.678, 11.946], [6.631, 4.563, 11.392], [8.871, 6.285, 5.892], [3.94, 5.458, 11.213], [1.047, 9.946, 10.824], [7.275, 6.494, 6.233], [7.161, 8.857, 12.829], [0.362, 8.575, 11.41], [2.263, 4.556, 7.488], [8.531, 4.134, 7.817], [6.488, 0.986, 10.151], [10.399, 9.663, 6.754], [6.222, 5.468, 5.478], [3.064, 0.186, 8.999], [3.515, 6.726, 14.125], [7.186, 9.444, 6.814], [-0.401, 1.191, 17.389], [3.233, 10.245, 24.914], [3.308, 3.528, 14.206], [8.45, 7.883, 20.698], [8.469, 2.598, 22.912], [6.729, 7.805, 24.868], [6.735, 10.248, 24.916], [4.98, 3.846, 24.496], [5.23, 2.677, 20.812], [6.732, 1.188, 23.391], [6.281, 9.798, 17.269], [7.335, 7.132, 14.402], [3.23, 2.552, 24.863], [7.285, 5.57, 15.796], [3.235, 6.432, 23.39], [8.482, 0.068, 23.102], [1.949, 8.781, 14.917], [3.229, 4.996, 24.922], [5.04, 1.325, 19.319], [1.475, 2.592, 22.911], [-0.265, 4.992, 24.926], [8.477, 7.846, 22.91], [4.984, 0.069, 23.099], [-0.415, 4.022, 21.391], [0.419, 9.383, 17.127], [1.578, 9.595, 19.334], [1.23, 2.774, 20.824], [6.654, 6.689, 21.248], [0.538, 4.892, 17.731], [4.984, 9.097, 24.488], [4.978, 2.596, 22.908], [-0.108, 5.263, 19.697], [6.73, 4.997, 24.926], [8.627, 2.605, 20.78], [-0.363, 3.147, 19.254], [-0.275, 2.55, 24.866], [8.479, 3.847, 24.5], [4.924, 8.022, 20.75], [4.984, 5.316, 23.106], [3.241, 1.706, 21.226], [6.732, 6.436, 23.396], [6.677, 9.14, 20.639], [5.226, 6.929, 19.039], [1.486, 9.094, 24.489], [-0.264, 6.43, 23.393], [4.938, 8.056, 17.302], [1.128, 7.374, 12.217], [1.491, 7.841, 22.904], [6.724, 2.554, 24.869], [3.239, 7.803, 24.862], [8.483, 5.32, 23.114], [1.436, 8.092, 20.784], [3.232, 1.183, 23.388], [6.551, 5.413, 19.382], [-0.211, 6.737, 21.31], [9.04, 4.996, 15.117], [8.295, 1.149, 19.265], [-0.26, 7.8, 24.86], [3.248, 9.292, 21.175], [1.484, 5.314, 23.103], [8.483, 9.099, 24.494], [-0.366, 9.202, 20.791], [7.02, 4.802, 17.634], [-0.267, 10.241, 24.919], [6.636, 10.443, 19.09], [3.24, 0.24, 19.738], [-0.245, 1.3, 21.204], [1.48, 0.066, 23.1], [-0.269, 1.182, 23.393], [1.481, 3.846, 24.496], [1.926, 1.308, 16.372], [4.985, 7.845, 22.904], [7.208, 5.896, 12.058], [4.619, 4.48, 20.116], [4.562, 9.318, 19.023], [8.563, 9.166, 18.918], [4.634, 6.075, 16.471], [3.286, 5.245, 20.34], [1.928, 4.525, 20.166], [1.054, 7.166, 16.903], [1.702, 1.593, 19.154], [4.476, 6.97, 11.388], [6.791, 1.429, 21.318], [1.185, 2.96, 17.237], [7.017, 3.754, 20.422], [-0.357, 10.512, 19.026], [9.789, 7.052, 16.673], [9.68, 9.04, 12.397], [1.245, 5.704, 15.304], [7.222, 7.156, 12.864], [8.521, 6.224, 19.514], [0.466, 10.444, 15.404], [4.622, 8.76, 15.26], [2.919, 3.787, 17.05], [5.957, 4.52, 14.832], [3.232, 6.641, 21.115], [7.004, 9.123, 15.12], [6.73, 0.34, 14.745], [0.972, 7.001, 19.153], [3.918, 4.88, 15.171]]}, "run_times": ["melt and quench of 2 cells with the learned potential PET-MAD, 64 runs (172 atoms): 2,895 to 4,950 s each on 4 vCPUs (AMD EPYC, Intel Xeon).", "r²SCAN relaxation, 128 runs (172 atoms): 465 to 4,455 s each on 16 vCPUs (AMD EPYC, Intel Xeon).", "HSE06 single point, 4 runs (172 atoms): 569 to 924 s each on 16 vCPUs (AMD EPYC)."]}